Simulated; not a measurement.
{"formula": "HoErCF2", "space_group": "P3m1", "property": "band gap", "method": {"name": "HSE06, without phonons or spin–orbit coupling", "program": "our DFT code", "known_error": "In our tests on six semiconductors with 4f electrons in the core, HSE06's gap was narrower than the measured one, mostly an edge of absorption, by 0.35 eV on average and by up to 0.6."}, "notes": ["Real 4f levels can lie within the gap, and absorb light below it.", "The remaining notes are on the crystal's structure and ground state.", "Ho and Er are calculated as trivalent, with their 4f electrons held in the core, so those moments and levels are left out. Their PAW files are pslibrary's, regenerated with an added f projector that was set by agreement with VASP."], "structure": {"cell": {"a": 3.622, "c": 6.234}, "sites": [["Ho", "1a", 0, 0, 0], ["Er", "1b", "1/3", "2/3", 0.4282], ["C", "1c", "2/3", "1/3", 0.2144], ["F", "1a", 0, 0, 0.5988], ["F", "1b", "1/3", "2/3", 0.8242]], "relaxed_in": "r²SCAN", "starting_structure": "a calculated one from the Open Quantum Materials Database"}, "values": {"band_gap_eV": 1.95, "gap_type": "indirect", "valence_top_at": "A", "conduction_bottom_at": "M", "least_direct_gap_eV": 2.16, "least_direct_gap_at": "M"}, "ground_state": {"method": "r²SCAN", "program": "our DFT code", "energy_above_hull_meV_per_atom": 0, "band_gap_eV": 1.44, "magnetic_order_without_4f_moments": "none"}, "run_times": {"this_property": ["Our DFT code, HSE06 single point with band energies (5 atoms, 243 k-points, bands at 4 k-points): 80 s on 16 vCPUs (Intel Xeon)."]}}